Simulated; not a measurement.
{"formula": "VS2", "space_group": "P6_3/mmc", "property": "relaxed structure and formation energy", "method": {"name": "r²SCAN+rVV10", "program": "dft", "known_error": "On layered crystals in our tests, it missed measured formation enthalpies by 0.08 eV per atom and volumes by 1.9% on average. Its competing phases and elements may have used any of our builds. Put on one zero, their energies agreed within 0.13 meV per atom in nine of ten, but about one magnetic run in fifty ended in another state."}, "notes": ["A learned potential took the relaxation's first steps, and DFT finished it. No distortion of lower symmetry was looked for, except any that an order of spins or orbitals brings, so the crystal may be unstable against one.", "The hull is built from a list of measured and predicted phases of these elements, in the same method. Most of those were relaxed by a learned potential and then loosely by DFT, which in a few left the potential's cell as it was.", "In our tests the cohesive energies of 22 transition metals missed by 0.4 eV per atom on average, and a compound carries its elements' errors in proportion.", "The formation energy is relative to bcc V and orthorhombic S₈.", "r²SCAN+rVV10 can choose the wrong magnetic order, or give one to a crystal that really has none."], "caution": "Some of these results are doubtful; see the notes after them.", "structure": {"cell": {"a": 3.174, "c": 12.196}, "sites": [["V", "2c", "1/3", "2/3", 0.25], ["S", "4f", "1/3", "2/3", 0.6286]], "relaxed_in": "r²SCAN+rVV10", "before_relaxation": {"source": "a calculated one from the Alexandria database", "space_group": "P6_3/mmc", "cell": {"a": 3.178, "c": 12.935}, "sites": [["V", "2c", "1/3", "2/3", 0.25], ["S", "4f", "1/3", "2/3", 0.6349]]}}, "values": {"formation_energy_eV_per_atom": -1.05, "energy_above_hull_meV_per_atom": 14, "cohesive_energy_eV_per_atom": 4.75, "band_gap_eV": 0.12, "gap_is_direct": false, "least_direct_gap_eV": 0.81, "density_g_per_cm3": 3.59, "volume_Å3_per_atom": 17.74, "magnetic_order": "antiferromagnetic", "kind_of_order_is_decided_in_this_method": true, "net_moment_μB_per_formula_unit": 0.0, "dimensions_of_bonding": 2, "is_polar": false, "nearest_neighbours_Å": {"V–S": 2.36}, "neighbours": {"V": "6 S at 2.36 Å and 6 V at 3.17 Å [VS₆ trigonal prism]", "S": "3 V at 2.36 Å"}, "lowest_mixture_of_other_formulas": [{"formula": "V5S8", "space_group": "C2/m", "share_of_atoms": 0.722, "formation_energy_eV_per_atom": -1.218, "structure_is_from": "the Materials Project"}, {"formula": "VS4", "space_group": "C2/c", "share_of_atoms": 0.278, "formation_energy_eV_per_atom": -0.661, "structure_is_from": "the Materials Project"}], "energy_above_that_mixture_meV_per_atom": 14}, "notes_on_the_results": {"notes": ["Through its 6 S, V shares edges with 6 V.", "The strongest bonds, judged by their lengths, form layers, and the shortest contact between those is S–S at 3.63 Å.", "Another structure of this formula, one built by analogy with a form of TaS₂, in space group R3m, is level with the crystal, and has nearly the same volume.", "The band gap is indirect, from A to a point near k = (0.41, 0, 0). The least direct gap lies at K. Here k is in the reciprocal axes of the conventional cell.", "Calculated moments can open a gap as narrow as this crystal's in one that is really a metal, as r²SCAN's do in TaSe₂, though a real gap may also be wider."]}, "run_times": {"relaxation_and_ground_state": ["The learned potential PET-OMat, first guess at the structure, which DFT may not use (6 atoms): 9 s on 4 vCPUs (AMD EPYC).", "r²SCAN+rVV10 single point, 7 runs (6 atoms): from 6 s (363 k-points, light settings) to 9 s (576 k-points, spin-polarised, light settings) on 4 vCPUs (AMD EPYC), summing to 52 s.", "r²SCAN+rVV10 single point, 7 runs (spin-polarised, light settings): from 5 s (12 atoms, 242 k-points) to 12 s (24 atoms, 144 k-points) on 16 vCPUs (AMD EPYC), summing to 59 s.", "r²SCAN+rVV10 relaxation, 4 runs (6 atoms, spin-polarised): from 9 s (243 k-points, 8 steps) to 9 s (432 k-points, 6 steps) on 16 vCPUs (AMD EPYC), summing to 36 s.", "r²SCAN+rVV10 single point with band energies (6 atoms, 432 k-points, bands at 125 k-points, spin-polarised): 14 s on 16 vCPUs (Intel Xeon).", "r²SCAN+rVV10 single point with band energies (6 atoms, 432 k-points, bands at 28 k-points, spin-polarised): 16 s on 4 vCPUs (AMD EPYC).", "Together these used 34 vCPU-minutes."]}}